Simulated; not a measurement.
{"material": "amorphous Hf₅₈Si₄₂ oxide", "family": "amorphous high-κ oxides", "design": {"base": "Hf", "second": "Si", "second_percent": 42, "third": null, "third_percent": 0, "fourth": null, "fourth_percent": 0, "nitrogen": 0}, "nominal_atomic_percent": {"Hf": 19.33, "O": 66.67, "Si": 14.0}, "method": "One cell of this glass, which learned potentials quenched from the melt and DFT then relaxed. One cell's values scatter about the glass's. Springs kept the hot anions from pairing. So fast a quench leaves more disorder than a real glass has, and the composition may really crystallise or unmix. VASP then calculated the cells in r²SCAN+rVV10 at one k-point, without spin. A cell counts as relaxed if no force is over 0.15 eV/Å. A learned potential proposes how the ions follow a strain or a field, and directions in which it slides are pinned. That can leave one cell's modulus a fifth too high. The moduli are Voigt's averages, an upper bound. Neighbours are counted within 1.32 times the cation's usual distance to its three nearest anions, and their means are over the cations. The mean bond length averages each kind of bond's median. The formation energy is from the elements' crystals and molecules, whose runs had their own cutoff and k-meshes, with no correction. The electrons' responses are plain r²SCAN's. The spectrum is of independent electrons on a finer mesh, with the empty bands raised by HSE06's shift. Tauc's line is fitted where α is 30,000 to 200,000 per cm, and no gap is given where it ends well below the cells' lowest transitions. The index is at 633 nm, from ε∞ in a finite field, with that spectrum's dispersion.", "check_against_measurements": {"summary": "Against measurements on dense films and bulk glasses of oxides and oxynitrides, this method's mean error, and its root-mean-square error in a change, were: density 1% low and 5% (45 cases); Young's modulus 18% low and 21% (29 cases); index 1% high and 3% (34 cases); dielectric constant κ 3% low and 37% (76 cases); Tauc gap 13% low and 23% (31 cases, and 1 with no value). Over amorphous materials of all sorts, they were 1% high and 2% for 50 bond lengths, and 1% high and 13% for 53 coordination numbers. No formation energy or thermal conductivity was compared.", "properties": {"density": {"bar": "met", "least_change_taken_as_resolved": "12%"}, "Young's modulus": {"bar": "missed, with an error in a change of 21% (23% among films), against a bar of 11% and 64% for predicting no change", "least_change_taken_as_resolved": "26%"}, "refractive index": {"bar": "missed, with an error in a change of 4.1% among films, against a bar of 3.5% and 19% for predicting no change", "least_change_taken_as_resolved": "7%"}, "dielectric constant κ": {"bar": "missed, with an error in a change of 37% (45% among films), against a bar of 15% and 90% for predicting no change", "least_change_taken_as_resolved": "57%"}, "Tauc gap": {"bar": "missed, with an error in a change of 23%, against a bar of 9% and 39% for predicting no change", "least_change_taken_as_resolved": "26%"}, "mean bond length": {"bar": "missed, with an error in a change of 2.7% among films, against a bar of 2% and 22% for predicting no change", "least_change_taken_as_resolved": "4%"}, "mean coordination number": {"bar": "missed, with an error in a change of 13% (15% among films), against a bar of 10% and 69% for predicting no change", "least_change_taken_as_resolved": "17%"}}}, "atoms_in_the_cell": {"Hf": 19, "O": 66, "Si": 14}, "density_g_per_cm3": 6.334, "mean_coordination": 5.091, "mean_bond_length_angstrom": 1.924, "formation_energy_ev_per_atom": -3.358, "static_dielectric_constant": 10.685, "refractive_index": 1.844, "tauc_gap_ev": 5.819, "electronic_dielectric_constant": 3.324, "hse06_gap_between_levels_at_gamma_ev": 5.654, "failures": ["It gave no elastic constants. They came out unstable, which this method's noise can cause."], "structure_from_the_learned_potential": {"cubic_cell_side_angstrom": 10.882, "positions_angstrom": {"Hf": [[9.893, 9.343, 5.832], [8.638, 9.475, 2.725], [7.883, 6.896, 10.826], [0.956, 2.597, 4.518], [1.847, 2.945, 1.642], [5.16, 8.592, 1.602], [8.101, 6.242, 7.363], [6.278, 8.467, 5.145], [2.487, 6.342, 1.637], [1.741, 0.09, 7.642], [5.686, 5.419, 3.275], [0.195, 5.145, 9.921], [2.653, 0.066, 0.117], [3.69, 0.129, 5.139], [4.076, 2.288, 7.964], [10.442, 8.085, 8.8], [6.029, 10.723, 8.141], [5.109, 5.985, 8.23], [2.423, 7.923, 5.093]], "O": [[0.15, 9.666, 7.713], [4.235, 4.915, 1.719], [6.858, 6.631, 9.117], [3.573, 7.16, 8.495], [2.777, 6.787, 3.505], [9.181, 8.752, 10.184], [2.154, 3.919, 5.71], [2.459, 9.716, 9.373], [9.936, 0.457, 10.125], [7.085, 2.818, 5.537], [3.727, 4.392, 7.644], [5.725, 3.24, 0.157], [5.565, 7.479, 3.304], [7.542, 10.63, 9.379], [4.844, 1.09, 9.77], [1.087, 1.228, 2.973], [10.481, 2.779, 5.888], [6.585, 5.632, 1.016], [8.922, 7.723, 1.884], [7.434, 5.844, 4.093], [4.899, 0.787, 3.758], [4.026, 0.36, 7.208], [1.083, 1.713, 0.115], [6.541, 9.84, 2.966], [6.515, 10.027, 6.376], [3.731, 7.517, 0.798], [6.086, 1.028, 1.346], [0.092, 1.532, 8.184], [6.107, 1.996, 7.813], [3.536, 1.904, 0.915], [8.479, 10.552, 1.116], [9.632, 5.739, 0.651], [6.78, 4.526, 7.567], [4.123, 10.19, 1.105], [9.999, 5.955, 3.46], [6.284, 7.032, 6.571], [2.973, 2.918, 3.585], [4.946, 9.216, 8.725], [6.31, 3.495, 3.102], [1.803, 0.897, 5.783], [2.473, 1.547, 8.843], [2.659, 9.13, 6.997], [2.247, 9.918, 3.928], [1.132, 4.702, 8.167], [1.639, 4.651, 0.538], [2.377, 6.376, 6.351], [0.683, 7.16, 1.734], [7.575, 1.241, 3.502], [9.393, 6.189, 8.996], [0.635, 3.737, 2.965], [8.849, 3.636, 3.827], [4.172, 2.357, 5.853], [8.295, 8.793, 4.651], [0.515, 8.261, 5.28], [4.684, 5.253, 9.978], [9.139, 5.351, 5.936], [9.522, 0.397, 6.224], [10.208, 3.3, 10.001], [4.549, 4.853, 4.799], [4.327, 9.064, 5.075], [10.44, 10.024, 3.475], [6.703, 8.363, 0.474], [1.359, 10.122, 1.377], [9.09, 8.021, 7.17], [0.892, 7.037, 9.701], [8.599, 2.516, 7.673]], "Si": [[6.212, 0.571, 2.876], [7.167, 3.013, 7.117], [8.702, 10.349, 10.433], [5.304, 4.763, 0.465], [3.636, 3.558, 4.914], [3.443, 8.746, 8.411], [9.851, 1.782, 6.962], [10.114, 6.575, 1.981], [5.087, 1.778, 0.347], [8.889, 5.193, 4.348], [2.242, 4.957, 7.052], [10.751, 1.818, 9.866], [7.464, 2.809, 3.968], [1.065, 10.468, 2.928]]}}, "structure_relaxed_by_dft": {"cubic_cell_side_angstrom": 10.826, "positions_angstrom": {"Hf": [[9.828, 9.318, 5.805], [8.583, 9.433, 2.726], [7.849, 6.85, 10.782], [0.909, 2.637, 4.494], [1.896, 2.95, 1.646], [5.125, 8.549, 1.596], [8.041, 6.221, 7.345], [6.225, 8.439, 5.107], [2.467, 6.29, 1.605], [1.723, 0.085, 7.591], [5.683, 5.376, 3.221], [0.188, 5.11, 9.866], [2.63, 0.102, 0.076], [3.665, 0.209, 5.089], [4.038, 2.277, 7.964], [10.38, 8.044, 8.755], [5.968, 10.645, 8.096], [5.066, 5.959, 8.167], [2.417, 7.928, 5.035]], "O": [[0.126, 9.624, 7.664], [4.163, 4.782, 1.702], [6.804, 6.577, 9.089], [3.483, 7.067, 8.488], [2.803, 6.787, 3.455], [9.119, 8.691, 10.149], [2.151, 3.903, 5.662], [2.431, 9.647, 9.326], [9.909, 0.426, 10.073], [7.077, 2.769, 5.506], [3.692, 4.359, 7.592], [5.753, 3.186, 0.133], [5.553, 7.427, 3.3], [7.495, 10.569, 9.323], [4.819, 1.028, 9.717], [0.975, 1.302, 2.92], [10.44, 2.854, 5.918], [6.502, 5.599, 1.035], [8.859, 7.678, 1.89], [7.412, 5.771, 4.091], [4.928, 0.84, 3.746], [3.964, 0.346, 7.188], [1.078, 1.734, 0.14], [6.493, 9.775, 2.972], [6.476, 10.019, 6.316], [3.767, 7.408, 0.762], [6.097, 0.979, 1.323], [0.102, 1.532, 8.156], [6.05, 1.976, 7.787], [3.554, 1.898, 0.905], [8.422, 10.509, 1.12], [9.576, 5.692, 0.67], [6.712, 4.505, 7.5], [4.082, 10.134, 1.078], [9.968, 5.944, 3.477], [6.224, 7.011, 6.546], [2.978, 2.752, 3.612], [4.909, 9.097, 8.635], [6.35, 3.458, 3.055], [1.768, 0.95, 5.762], [2.456, 1.501, 8.868], [2.614, 9.052, 6.955], [2.219, 9.96, 3.891], [1.095, 4.695, 8.087], [1.631, 4.622, 0.486], [2.406, 6.355, 6.268], [0.681, 7.148, 1.716], [7.612, 1.199, 3.473], [9.327, 6.16, 8.972], [0.808, 3.9, 2.979], [8.892, 3.589, 3.834], [4.166, 2.331, 5.864], [8.238, 8.735, 4.636], [0.504, 8.246, 5.231], [4.647, 5.154, 9.895], [9.114, 5.317, 5.953], [9.488, 0.445, 6.169], [10.11, 3.283, 9.958], [4.539, 4.792, 4.736], [4.287, 9.076, 5.026], [10.366, 10.008, 3.465], [6.673, 8.328, 0.477], [1.328, 10.113, 1.348], [9.027, 7.987, 7.139], [0.886, 7.003, 9.668], [8.541, 2.511, 7.679]], "Si": [[6.218, 0.567, 2.864], [7.115, 2.988, 7.087], [8.651, 10.287, 10.385], [5.257, 4.69, 0.448], [3.628, 3.503, 4.891], [3.381, 8.653, 8.371], [9.805, 1.816, 6.945], [10.065, 6.546, 1.988], [5.098, 1.733, 0.337], [8.88, 5.157, 4.365], [2.227, 4.95, 6.992], [10.692, 1.813, 9.836], [7.489, 2.77, 3.943], [1.023, 10.478, 2.889]]}}, "run_times": ["melt and quench on the learned potential PET-MAD-S 1.6 (with VASP's single points, to correct its pressure), 6 runs (99 to 102 atoms): 7,219 to 8,177 s each on 4 vCPUs (AMD EPYC).", "r²SCAN+rVV10 relaxation in VASP, 6 runs (99 to 102 atoms): 384 to 1,241 s each on 16 vCPUs (AMD EPYC).", "r²SCAN response to a field in VASP, 4 runs (99 to 102 atoms): 1,380 to 2,204 s each on 16 vCPUs (AMD EPYC).", "r²SCAN+rVV10 force constants in VASP, 4 runs (99 to 102 atoms): 424 to 633 s each on 16 vCPUs (AMD EPYC, Intel Xeon).", "r²SCAN+rVV10 elastic constants in VASP, 5 runs (99 to 102 atoms): 773 to 1,359 s each on 16 vCPUs (AMD EPYC).", "HSE06 levels in VASP, 4 runs (99 to 102 atoms): 130 to 194 s each on 16 vCPUs (AMD EPYC, Intel Xeon).", "r²SCAN optical spectrum in VASP, 4 runs (99 to 102 atoms): 411 to 626 s each on 16 vCPUs (AMD EPYC, Intel Xeon).", "r²SCAN+rVV10 elastic constants in VASP, with no result: 1,247 s on 16 vCPUs (AMD EPYC)."]}